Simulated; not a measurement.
{"material": "Fm-3m ZrB₁₂(111) on P6₃/mcm Ta₅N₆(0001)", "family": "joints between two conductors", "design": {"substrate": "Ta5N6", "film": "ZrB12", "fit": 1}, "method": "One abrupt interface between two stoichiometric slabs in vacuum, at 0 K, with the film strained to the substrate. Indices are on the axes of each space group's standard setting. Each crystal was relaxed beforehand in r²SCAN+rVV10 in VASP. The learned potential PET-MAD ranked its faces and endings, and with D3 chose the arrangement, and but for magnetic metals and some other magnets set the film's thinning and inner displacements and each slab's far face, which DFT holds as they are. r²SCAN+rVV10 in our DFT code (PAW, 480 eV, dipole correction) relaxed up to 6 Å on each side of the interface, and the same atoms of each slab alone, for up to three pairs of endings. The values are those of the pair with the highest work of separation less the cost of its two cuts, which is the potential's less what the bare slabs gain in DFT.", "check_against_measurements": {"summary": "The works were compared with published values for 30 pairs. The 6 pairs of solid elements, whose values rest on estimated surface energies, were 0.27 J/m² off (root mean square), but the 24 of a metal on a carbide, nitride or boride, mostly measured as liquid drops and then raised by 28% (the median by which the solid metals' calculated surface energies exceed their liquids' measured surface tensions), were 1.3 J/m² too high on average, and their differences hardly beat predicting none (1.15 against 1.26 J/m²). The work functions of 41 faces, nearly all of elements, were 0.31 eV off, and 0.11 eV too low on average. Works between other compounds, and the distance, are unchecked. About a fifth of the library was added after this comparison: most of its magnets, ordered alloys and semimetals, every crystal of over 24 atoms, and those with Pr, Nd or a noble gas.", "properties": {"work of separation": {"bar": "missed, with an error in a change of 1.18 J/m², against a bar of 0.45 and 1.44 for predicting no change", "least_change_taken_as_resolved": "1.45 J/m²"}, "contact potential": {"bar": "missed, with an error in a change of 0.41 eV, against a bar of 0.30 and 0.82 for predicting no change", "least_change_taken_as_resolved": "0.45 eV"}}}, "warnings": ["Nothing tests how far the two crystals would react in time, or whether this interface could be grown. Other faces, endings or oxygen contents can give very different values."], "substrate": {"formula": "Ta5N6", "space_group": "P6_3/mcm", "lattice_lengths_A": [5.175, 5.175, 10.404], "face": "(0001)", "cells_in_the_ending": 1, "outer_planes_before_relaxing": "Ta, N₃ at 1.3 Å, Ta₃ at 2.6 Å (the cut goes through a plane of Ta₂, and leaves it partly filled, with Ta)", "on_the_relaxed_bare_face": "each element's outermost atom lies at a depth of 0.0 Å for Ta and 0.9 Å for N", "bare_work_function_eV": 3.98}, "film": {"formula": "ZrB12", "space_group": "Fm-3m", "lattice_lengths_A": [7.388, 7.388, 7.388], "face": "(111)", "cells_in_the_ending": 1, "outer_planes_before_relaxing": "B₆, B₃ at 1.4 Å, Zr at 2.1 Å, B₃ at 2.8 Å", "on_the_relaxed_bare_face": "each element's outermost atom lies at a depth of 0.0 Å for B and 2.4 Å for Zr", "note": "The lattice lengths are the unstrained crystal's, and the bare levels the strained film's.", "bare_work_function_eV": 6.06}, "fit": "1 cell of ZrB₁₂(111) on 1 of Ta₅N₆(0001), with [1-10] along [11-20], in 23.2 Å² and 72 atoms; the film is strained by −0.9% and −0.9% in the plane and +0.2% along its normal", "values": {"work_of_separation_J_per_m2": 4.46, "shortest_distance_across_A": 2.49, "contact_potential_eV": 2.08}, "standard_errors": {}, "definitions": {"work_of_separation_J_per_m2": "The energy to part the interface into two relaxed slabs, with the film still strained.", "shortest_distance_across_A": "The shortest distance between an atom of the substrate and one of the film.", "contact_potential_eV": "The film's work function less the substrate's, on the bare faces that join."}, "search": ["the learned potential PET-MAD, with D3's dispersion, relaxed 32 placings of 2 pairs of endings, and has a work of separation of 4.21 J/m² for this one", "Ta₅N₆ ends, before relaxing and in one cell of its face, in Ta, N₃ at 1.3 Å, Ta₃ at 2.6 Å (the cut goes through a plane of Ta₂, and leaves it partly filled, with Ta)", "ZrB₁₂ ends, before relaxing and in one cell of its face, in B₆, B₃ at 1.4 Å, Zr at 2.1 Å, B₃ at 2.8 Å"], "other_endings": [], "bonding": "shortest distance across 2.49 Å (B–Ta, the film's atom first); contacts within 1.17 times their covalent radii and 0.7 Å of both atoms' shortest: B–Ta 25.9 per nm² at 2.49–2.51 Å", "structure": {"cell_A": [[5.175, 0.0, 0.0], [-2.587, 4.482, 0.0], [0.0, 0.0, 43.2]], "symbols": "Ta N N N Ta Ta Ta N N N Ta Ta N N N Ta Ta Ta N N N Ta Ta N N N Ta Ta Ta N N N Ta B B B Zr B B B B B B B B B B B B Zr B B B B B B B B B B B B Zr B B B B B B B B B", "substrate_atoms": 33, "positions_from_the_learned_potential_A": [[2.59, 1.49, 7.5], [4.26, 1.5, 8.41], [1.75, 2.93, 8.41], [1.76, 0.04, 8.42], [-1.71, 3.04, 9.76], [0.9, 4.44, 9.76], [0.81, 1.48, 9.76], [1.75, 0.01, 11.08], [4.29, 1.5, 11.08], [1.73, 2.96, 11.08], [-0.0, 2.98, 12.34], [2.59, 1.49, 12.35], [3.41, 0.0, 13.63], [-1.71, 2.96, 13.63], [0.88, 1.53, 13.63], [-0.84, 1.45, 14.97], [1.68, 0.0, 14.97], [1.75, 3.03, 14.97], [-1.71, 2.96, 16.3], [0.88, 1.53, 16.3], [3.41, 0.0, 16.3], [2.59, 1.49, 17.6], [-0.0, 2.99, 17.6], [4.3, 1.51, 18.81], [1.72, 2.97, 18.81], [1.74, 0.0, 18.81], [-1.72, 3.04, 20.17], [0.9, 4.45, 20.17], [0.81, 1.48, 20.17], [1.76, 0.04, 21.43], [4.26, 1.5, 21.43], [1.74, 2.93, 21.43], [2.59, 1.49, 22.57], [3.39, 1.96, 35.7], [1.79, 1.95, 35.69], [2.59, 0.57, 35.69], [2.58, 4.48, 34.9], [-0.86, 2.48, 34.43], [0.86, 2.49, 34.43], [-0.0, 3.98, 34.43], [3.46, 0.02, 32.97], [4.3, 1.46, 32.98], [1.71, 0.02, 32.98], [0.87, 1.46, 32.98], [3.42, 2.98, 32.98], [1.75, 2.98, 32.98], [0.88, 3.49, 31.52], [-0.88, 3.49, 31.53], [-0.0, 1.96, 31.53], [2.59, 1.49, 30.84], [1.71, 3.96, 30.15], [-1.71, 3.97, 30.16], [-0.0, 1.01, 30.16], [0.87, 1.51, 28.7], [1.71, 2.95, 28.7], [4.29, 1.51, 28.71], [3.47, 2.96, 28.71], [0.83, 4.47, 28.71], [-0.83, 4.48, 28.71], [0.87, 0.51, 27.26], [4.29, 0.48, 27.26], [2.61, 3.46, 27.26], [0.01, 2.98, 26.33], [1.7, 1.0, 25.88], [3.45, 0.95, 25.88], [2.62, 2.5, 25.88], [-1.72, 3.0, 24.39], [-0.86, 4.47, 24.38], [1.73, 2.98, 24.38], [0.89, 4.46, 24.39], [0.84, 1.47, 24.39], [4.32, 1.48, 24.38]], "relaxed_positions_A": [[2.59, 1.49, 7.5], [4.26, 1.5, 8.41], [1.75, 2.93, 8.41], [1.76, 0.04, 8.42], [-1.71, 3.04, 9.76], [0.9, 4.44, 9.76], [0.81, 1.48, 9.76], [1.75, 0.01, 11.08], [4.29, 1.5, 11.08], [1.73, 2.96, 11.08], [-0.0, 2.98, 12.34], [2.59, 1.49, 12.35], [3.41, 0.0, 13.63], [-1.71, 2.96, 13.63], [0.88, 1.53, 13.63], [-0.84, 1.45, 14.97], [1.68, 0.0, 14.97], [1.75, 3.03, 14.97], [-1.71, 2.96, 16.3], [0.88, 1.53, 16.3], [3.41, 0.0, 16.3], [2.59, 1.5, 17.65], [0.0, 2.99, 17.57], [4.31, 1.5, 18.77], [1.72, 2.98, 18.77], [1.74, 0.0, 18.77], [-1.71, 3.05, 20.14], [0.92, 4.43, 20.14], [0.8, 1.47, 20.14], [1.78, 0.05, 21.37], [4.24, 1.51, 21.38], [1.74, 2.91, 21.38], [2.59, 1.5, 22.55], [3.39, 1.96, 35.68], [1.78, 1.96, 35.68], [2.59, 0.58, 35.68], [2.58, 4.49, 34.88], [-0.87, 2.49, 34.41], [0.86, 2.5, 34.42], [-0.01, 3.99, 34.42], [3.46, 0.02, 32.96], [4.29, 1.47, 32.96], [1.7, 0.03, 32.96], [0.87, 1.47, 32.96], [3.42, 2.99, 32.96], [1.75, 2.99, 32.96], [0.88, 3.49, 31.51], [-0.88, 3.5, 31.51], [-0.01, 1.97, 31.51], [2.58, 1.49, 30.83], [1.71, 3.97, 30.14], [-1.71, 3.98, 30.14], [-0.01, 1.02, 30.14], [0.87, 1.52, 28.69], [1.71, 2.96, 28.69], [4.29, 1.52, 28.69], [3.46, 2.96, 28.69], [0.83, 4.48, 28.69], [-0.84, 4.48, 28.69], [0.87, 0.52, 27.24], [4.28, 0.5, 27.24], [2.6, 3.46, 27.24], [0.0, 2.98, 26.36], [1.7, 1.0, 25.86], [3.46, 0.97, 25.86], [2.61, 2.51, 25.86], [-1.73, 3.0, 24.36], [-0.87, 4.49, 24.35], [1.74, 3.0, 24.34], [0.87, 4.47, 24.36], [0.85, 1.48, 24.36], [4.32, 1.48, 24.35]], "largest_force_eV_per_A": 0.044}, "run_times": ["structure search with the learned potential PET-MAD and D3 (72 atoms): 144 s on 16 vCPUs (AMD EPYC).", "r²SCAN+rVV10 relaxation of a slab in our DFT code, 2 runs (39 to 72 atoms): 68 to 272 s each on 16 vCPUs (Intel Xeon).", "r²SCAN+rVV10 single point of a slab in our DFT code, 2 runs (39 to 72 atoms): 28 to 107 s each on 16 vCPUs (Intel Xeon).", "r²SCAN+rVV10 relaxation of a slab in our DFT code (33 atoms): 173 s on 16 vCPUs (Intel Xeon).", "r²SCAN+rVV10 single point of a slab in our DFT code (33 atoms): 187 s on 16 vCPUs (Intel Xeon)."]}